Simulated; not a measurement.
{"series": "A free film of monoclinic (P2₁/c) HfO2 with (011) faces, at its crystal's own lattice, bare", "what_changes": "the thickness", "about": "These values are gathered from the members' own records, and the series may have further members that aren't given here. A pair of members is compared in the methods that have both. The methods disagree on it if two put it in opposite orders, each by more than any stated margin, and it's otherwise too close to tell if one is within that margin. Signs are counted likewise. A percentage is null where the mean size is within the margin. Agreement between methods doesn't show that they're right.", "quantities": [{"quantity": "the mean surface energy of its two faces, in J/m²", "methods_and_checks": ["Single points, in VASP unless another code is named, on r²SCAN+rVV10 structures that the learned potential PET-MAD searched, at 0 K with static nuclei. One-shot HSE06 is HSE06's energy and levels on r²SCAN+rVV10's orbitals, without self-consistency. r²SCAN+rVV10's bare surface energies, as means over Wulff shapes, against 17 measured on oxides, nearly all by calorimetry on powders: 28% off on average (our mark is 25%), and 7 are too large in size; the changes between them are 79% off (mark 50%), and 37 of 49 go the right way. This missed our marks. The measurements disagree too: monoclinic ZrO2 has 3.45 J/m² by its heat of solution (Radha et al., 2009), and 1.93 by that of adsorbing water (Drazin and Castro, 2015). r²SCAN+rVV10's shifts of the outer atoms, against 18 from diffraction on TiO2, Al2O3, MgO and ZnO: 64% off on average (our mark is 40%), and 12 are too large in size; 16 of 18 have the right sign. This missed our marks. A search with twice the effort, from another seed, found a lower form, by over 0.02 J/m², in 0 of 40 bare films that keep their phase. The largest gain was 0.00 J/m², or 0% of their mean surface energy. The records give the forms so found, but a film with no such start may have missed as much."], "members": [{"member": "3 layers", "note": "Its cut leaves two unlike faces.", "r²SCAN+rVV10": 2.092, "r²SCAN": 1.857, "PBEsol": 1.741, "LDA": 1.994, "one-shot HSE06": 1.706, "HSE06": 1.701}, {"member": "4 layers", "r²SCAN+rVV10": 1.907, "r²SCAN": 1.682, "PBEsol": 1.564, "LDA": 1.757, "one-shot HSE06": 1.541, "HSE06": 1.536}, {"member": "5 layers", "note": "Its cut leaves two unlike faces.", "r²SCAN+rVV10": 2.152, "r²SCAN": 1.909, "PBEsol": 1.795, "LDA": 2.037, "one-shot HSE06": 1.764, "HSE06": 1.759}, {"member": "6 layers", "r²SCAN+rVV10": 1.977, "r²SCAN": 1.747, "PBEsol": 1.629, "LDA": 1.826, "one-shot HSE06": 1.609, "HSE06": 1.604}, {"member": "7 layers", "note": "Its cut leaves two unlike faces.", "r²SCAN+rVV10": 2.152, "r²SCAN": 1.908, "PBEsol": 1.791, "LDA": 2.029, "one-shot HSE06": 1.765, "HSE06": 1.759}, {"member": "8 layers", "r²SCAN+rVV10": 1.984, "r²SCAN": 1.752, "PBEsol": 1.634, "LDA": 1.832, "one-shot HSE06": 1.614, "HSE06": 1.61}, {"member": "10 layers", "r²SCAN+rVV10": 1.986, "r²SCAN": 1.752, "PBEsol": 1.635, "LDA": 1.834, "one-shot HSE06": 1.615}, {"member": "12 layers", "r²SCAN+rVV10": 1.985, "r²SCAN": 1.751, "PBEsol": 1.634, "LDA": 1.834, "one-shot HSE06": 1.613}, {"member": "16 layers", "r²SCAN+rVV10": 1.984, "r²SCAN": 1.752, "PBEsol": 1.634, "LDA": 1.832, "one-shot HSE06": 1.616}], "agreement": {"margin": 0.02, "all methods": {"on_each_member's_sign": {"agree": 9, "disagree": 0}, "on_each_pair's_order": {"agree": 25, "disagree": 0, "too_close_to_tell": 11}}, "r²SCAN against r²SCAN+rVV10": {"on_each_member's_sign": {"agree": 9, "disagree": 0}, "on_each_pair's_order": {"agree": 25, "disagree": 0, "too_close_to_tell": 11}, "mean_difference": -0.234, "mean_absolute_difference_as_percent_of_the_mean_size": 11.6, "mean_absolute_difference_in_changes_between_members_as_percent_of_their_mean_size": 7.1}, "PBEsol against r²SCAN+rVV10": {"on_each_member's_sign": {"agree": 9, "disagree": 0}, "on_each_pair's_order": {"agree": 25, "disagree": 0, "too_close_to_tell": 11}, "mean_difference": -0.351, "mean_absolute_difference_as_percent_of_the_mean_size": 17.4, "mean_absolute_difference_in_changes_between_members_as_percent_of_their_mean_size": 5.9}, "LDA against r²SCAN+rVV10": {"on_each_member's_sign": {"agree": 9, "disagree": 0}, "on_each_pair's_order": {"agree": 25, "disagree": 0, "too_close_to_tell": 11}, "mean_difference": -0.138, "mean_absolute_difference_as_percent_of_the_mean_size": 6.8, "mean_absolute_difference_in_changes_between_members_as_percent_of_their_mean_size": 22.4}, "one-shot HSE06 against r²SCAN+rVV10": {"on_each_member's_sign": {"agree": 9, "disagree": 0}, "on_each_pair's_order": {"agree": 25, "disagree": 0, "too_close_to_tell": 11}, "mean_difference": -0.375, "mean_absolute_difference_as_percent_of_the_mean_size": 18.5, "mean_absolute_difference_in_changes_between_members_as_percent_of_their_mean_size": 10.6}, "HSE06 against r²SCAN+rVV10": {"on_each_member's_sign": {"agree": 6, "disagree": 0}, "on_each_pair's_order": {"agree": 13, "disagree": 0, "too_close_to_tell": 2}, "mean_difference": -0.383, "mean_absolute_difference_as_percent_of_the_mean_size": 18.7, "mean_absolute_difference_in_changes_between_members_as_percent_of_their_mean_size": 10.1}}}, {"quantity": "the film's energy over the compound's usual crystal, in meV per cation", "methods_and_checks": ["Single points, in VASP unless another code is named, on r²SCAN+rVV10 structures that the learned potential PET-MAD searched, at 0 K with static nuclei. One-shot HSE06 is HSE06's energy and levels on r²SCAN+rVV10's orbitals, without self-consistency. r²SCAN+rVV10's bare surface energies, as means over Wulff shapes, against 17 measured on oxides, nearly all by calorimetry on powders: 28% off on average (our mark is 25%), and 7 are too large in size; the changes between them are 79% off (mark 50%), and 37 of 49 go the right way. This missed our marks. The measurements disagree too: monoclinic ZrO2 has 3.45 J/m² by its heat of solution (Radha et al., 2009), and 1.93 by that of adsorbing water (Drazin and Castro, 2015). r²SCAN+rVV10's shifts of the outer atoms, against 18 from diffraction on TiO2, Al2O3, MgO and ZnO: 64% off on average (our mark is 40%), and 12 are too large in size; 16 of 18 have the right sign. This missed our marks. A search with twice the effort, from another seed, found a lower form, by over 0.02 J/m², in 0 of 40 bare films that keep their phase. The largest gain was 0.00 J/m², or 0% of their mean surface energy. The records give the forms so found, but a film with no such start may have missed as much."], "members": [{"member": "3 layers", "note": "Its cut leaves two unlike faces.", "r²SCAN+rVV10": 1622.4, "r²SCAN": 1439.7, "PBEsol": 1350.4, "LDA": 1546.2, "one-shot HSE06": 1323.2, "HSE06": 1319.3}, {"member": "4 layers", "r²SCAN+rVV10": 1109.2, "r²SCAN": 978.3, "PBEsol": 909.9, "LDA": 1022.0, "one-shot HSE06": 896.4, "HSE06": 893.4}, {"member": "5 layers", "note": "Its cut leaves two unlike faces.", "r²SCAN+rVV10": 1001.2, "r²SCAN": 888.3, "PBEsol": 835.2, "LDA": 947.8, "one-shot HSE06": 820.7, "HSE06": 818.4}, {"member": "6 layers", "r²SCAN+rVV10": 766.7, "r²SCAN": 677.3, "PBEsol": 631.6, "LDA": 707.9, "one-shot HSE06": 623.9, "HSE06": 621.9}, {"member": "7 layers", "note": "Its cut leaves two unlike faces.", "r²SCAN+rVV10": 715.3, "r²SCAN": 634.1, "PBEsol": 595.3, "LDA": 674.2, "one-shot HSE06": 586.5, "HSE06": 584.7}, {"member": "8 layers", "r²SCAN+rVV10": 576.9, "r²SCAN": 509.5, "PBEsol": 475.2, "LDA": 532.8, "one-shot HSE06": 469.5, "HSE06": 468.1}, {"member": "10 layers", "r²SCAN+rVV10": 461.9, "r²SCAN": 407.7, "PBEsol": 380.4, "LDA": 426.6, "one-shot HSE06": 375.7}, {"member": "12 layers", "r²SCAN+rVV10": 384.8, "r²SCAN": 339.5, "PBEsol": 316.8, "LDA": 355.5, "one-shot HSE06": 312.7}, {"member": "16 layers", "r²SCAN+rVV10": 288.5, "r²SCAN": 254.7, "PBEsol": 237.6, "LDA": 266.4, "one-shot HSE06": 235.0}], "agreement": {"margin": 3.0, "all methods": {"on_each_member's_sign": {"agree": 9, "disagree": 0}, "on_each_pair's_order": {"agree": 36, "disagree": 0}}, "r²SCAN against r²SCAN+rVV10": {"on_each_member's_sign": {"agree": 9, "disagree": 0}, "on_each_pair's_order": {"agree": 36, "disagree": 0}, "mean_difference": -88.6, "mean_absolute_difference_as_percent_of_the_mean_size": 11.5, "mean_absolute_difference_in_changes_between_members_as_percent_of_their_mean_size": 11.3}, "PBEsol against r²SCAN+rVV10": {"on_each_member's_sign": {"agree": 9, "disagree": 0}, "on_each_pair's_order": {"agree": 36, "disagree": 0}, "mean_difference": -133.0, "mean_absolute_difference_as_percent_of_the_mean_size": 17.2, "mean_absolute_difference_in_changes_between_members_as_percent_of_their_mean_size": 16.9}, "LDA against r²SCAN+rVV10": {"on_each_member's_sign": {"agree": 9, "disagree": 0}, "on_each_pair's_order": {"agree": 36, "disagree": 0}, "mean_difference": -49.7, "mean_absolute_difference_as_percent_of_the_mean_size": 6.5, "mean_absolute_difference_in_changes_between_members_as_percent_of_their_mean_size": 5.2}, "one-shot HSE06 against r²SCAN+rVV10": {"on_each_member's_sign": {"agree": 9, "disagree": 0}, "on_each_pair's_order": {"agree": 36, "disagree": 0}, "mean_difference": -143.0, "mean_absolute_difference_as_percent_of_the_mean_size": 18.5, "mean_absolute_difference_in_changes_between_members_as_percent_of_their_mean_size": 18.6}, "HSE06 against r²SCAN+rVV10": {"on_each_member's_sign": {"agree": 6, "disagree": 0}, "on_each_pair's_order": {"agree": 15, "disagree": 0}, "mean_difference": -181.0, "mean_absolute_difference_as_percent_of_the_mean_size": 18.7, "mean_absolute_difference_in_changes_between_members_as_percent_of_their_mean_size": 19.0}}}, {"quantity": "the film's gap, in eV", "methods_and_checks": ["Single points, in VASP unless another code is named, on r²SCAN+rVV10 structures that the learned potential PET-MAD searched, at 0 K with static nuclei. One-shot HSE06 is HSE06's energy and levels on r²SCAN+rVV10's orbitals, without self-consistency. The crystals' ionisation energies in HSE06, one-shot or self-consistent, against 9 from photoemission on oxides and GaN: 7% off on average (our mark is 10%), and 3 are too large in size; the changes between them are 71% off (mark 50%), and 24 of 27 go the right way. This missed our marks. A search with twice the effort, from another seed, found a lower form, by over 0.02 J/m², in 0 of 40 bare films that keep their phase. The largest gain was 0.00 J/m², or 0% of their mean surface energy. The records give the forms so found, but a film with no such start may have missed as much. One-shot gaps are wider than self-consistent ones by 10% in TiO2, 32% in CeO2, and within 5% of them in our other compounds that had both."], "members": [{"member": "3 layers", "note": "Its cut leaves two unlike faces.", "r²SCAN+rVV10": 3.95, "one-shot HSE06": 5.06, "HSE06": 4.92}, {"member": "4 layers", "r²SCAN+rVV10": 4.6, "one-shot HSE06": 5.58, "HSE06": 5.47}, {"member": "5 layers", "note": "Its cut leaves two unlike faces.", "r²SCAN+rVV10": 4.12, "one-shot HSE06": 5.16, "HSE06": 5.01}, {"member": "6 layers", "r²SCAN+rVV10": 4.45, "one-shot HSE06": 5.46, "HSE06": 5.32}, {"member": "7 layers", "note": "Its cut leaves two unlike faces.", "r²SCAN+rVV10": 4.13, "one-shot HSE06": 5.17, "HSE06": 5.02}, {"member": "8 layers", "r²SCAN+rVV10": 4.5, "one-shot HSE06": 5.5, "HSE06": 5.37}, {"member": "10 layers", "r²SCAN+rVV10": 4.5, "one-shot HSE06": 5.5}, {"member": "12 layers", "r²SCAN+rVV10": 4.5, "one-shot HSE06": 5.5}, {"member": "16 layers", "r²SCAN+rVV10": 4.49, "one-shot HSE06": 5.5}], "agreement": {"margin": 0.05, "all methods": {"on_each_member's_sign": {"agree": 9, "disagree": 0}, "on_each_pair's_order": {"agree": 25, "disagree": 0, "too_close_to_tell": 11}}, "one-shot HSE06 against r²SCAN+rVV10": {"on_each_member's_sign": {"agree": 9, "disagree": 0}, "on_each_pair's_order": {"agree": 25, "disagree": 0, "too_close_to_tell": 11}, "mean_difference": 1.02, "mean_absolute_difference_as_percent_of_the_mean_size": 23.4, "mean_absolute_difference_in_changes_between_members_as_percent_of_their_mean_size": 16.1}, "HSE06 against r²SCAN+rVV10": {"on_each_member's_sign": {"agree": 6, "disagree": 0}, "on_each_pair's_order": {"agree": 13, "disagree": 0, "too_close_to_tell": 2}, "mean_difference": 0.893, "mean_absolute_difference_as_percent_of_the_mean_size": 20.8, "mean_absolute_difference_in_changes_between_members_as_percent_of_their_mean_size": 12.3}}}, {"quantity": "the crystal's ionisation energy through the film's faces, as their mean, in eV", "methods_and_checks": ["Single points, in VASP unless another code is named, on r²SCAN+rVV10 structures that the learned potential PET-MAD searched, at 0 K with static nuclei. One-shot HSE06 is HSE06's energy and levels on r²SCAN+rVV10's orbitals, without self-consistency. The crystals' ionisation energies in HSE06, one-shot or self-consistent, against 9 from photoemission on oxides and GaN: 7% off on average (our mark is 10%), and 3 are too large in size; the changes between them are 71% off (mark 50%), and 24 of 27 go the right way. This missed our marks. A search with twice the effort, from another seed, found a lower form, by over 0.02 J/m², in 0 of 40 bare films that keep their phase. The largest gain was 0.00 J/m², or 0% of their mean surface energy. The records give the forms so found, but a film with no such start may have missed as much. One-shot gaps are wider than self-consistent ones by 10% in TiO2, 32% in CeO2, and within 5% of them in our other compounds that had both."], "members": [{"member": "3 layers", "note": "Its cut leaves two unlike faces.", "r²SCAN+rVV10": 6.88, "one-shot HSE06": 7.61, "HSE06": 7.58}, {"member": "4 layers", "r²SCAN+rVV10": 6.39, "one-shot HSE06": 7.13, "HSE06": 7.06}, {"member": "5 layers", "note": "Its cut leaves two unlike faces.", "r²SCAN+rVV10": 6.72, "one-shot HSE06": 7.45, "HSE06": 7.4}, {"member": "6 layers", "r²SCAN+rVV10": 6.35, "one-shot HSE06": 7.09, "HSE06": 7.01}, {"member": "7 layers", "note": "Its cut leaves two unlike faces.", "r²SCAN+rVV10": 6.61, "one-shot HSE06": 7.35, "HSE06": 7.29}, {"member": "8 layers", "r²SCAN+rVV10": 6.36, "one-shot HSE06": 7.1, "HSE06": 7.02}, {"member": "10 layers", "r²SCAN+rVV10": 6.36, "one-shot HSE06": 7.1}, {"member": "12 layers", "r²SCAN+rVV10": 6.36, "one-shot HSE06": 7.09}, {"member": "16 layers", "r²SCAN+rVV10": 6.36, "one-shot HSE06": 7.09}], "agreement": {"margin": 0.05, "all methods": {"on_each_member's_sign": {"agree": 9, "disagree": 0}, "on_each_pair's_order": {"agree": 21, "disagree": 0, "too_close_to_tell": 15}}, "one-shot HSE06 against r²SCAN+rVV10": {"on_each_member's_sign": {"agree": 9, "disagree": 0}, "on_each_pair's_order": {"agree": 21, "disagree": 0, "too_close_to_tell": 15}, "mean_difference": 0.736, "mean_absolute_difference_as_percent_of_the_mean_size": 11.3, "mean_absolute_difference_in_changes_between_members_as_percent_of_their_mean_size": 2.7}, "HSE06 against r²SCAN+rVV10": {"on_each_member's_sign": {"agree": 6, "disagree": 0}, "on_each_pair's_order": {"agree": 12, "disagree": 0, "too_close_to_tell": 3}, "mean_difference": 0.675, "mean_absolute_difference_as_percent_of_the_mean_size": 10.3, "mean_absolute_difference_in_changes_between_members_as_percent_of_their_mean_size": 6.8}}}, {"quantity": "the mean surface stress, in N/m", "methods_and_checks": ["Single points, in VASP unless another code is named, on r²SCAN+rVV10 structures that the learned potential PET-MAD searched, at 0 K with static nuclei. One-shot HSE06 is HSE06's energy and levels on r²SCAN+rVV10's orbitals, without self-consistency. It hasn't been checked against measurements. A search with twice the effort, from another seed, found a lower form, by over 0.02 J/m², in 0 of 40 bare films that keep their phase. The largest gain was 0.00 J/m², or 0% of their mean surface energy. The records give the forms so found, but a film with no such start may have missed as much."], "members": [{"member": "3 layers", "note": "Its cut leaves two unlike faces.", "r²SCAN+rVV10": 1.97}, {"member": "4 layers", "r²SCAN+rVV10": -0.39}, {"member": "5 layers", "note": "Its cut leaves two unlike faces.", "r²SCAN+rVV10": 1.81}, {"member": "6 layers", "r²SCAN+rVV10": 0.04}, {"member": "7 layers", "note": "Its cut leaves two unlike faces.", "r²SCAN+rVV10": 1.71}, {"member": "8 layers", "r²SCAN+rVV10": 0.19}, {"member": "10 layers", "r²SCAN+rVV10": 0.2}, {"member": "12 layers", "r²SCAN+rVV10": 0.23}, {"member": "16 layers", "r²SCAN+rVV10": 0.3}]}]}